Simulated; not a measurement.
{"material": "amorphous SiO₂/largely crystalline HfO₂ with an oxide layer of 75% Ga and 25% Tl", "family": "dipole layers between amorphous silica and largely crystalline hafnia", "design": {"dopant": "Tl", "codopant": "Ga", "share": 75}, "added_cations_1e14_per_cm2": {"Ga": 5.44, "Tl": 1.81}, "method": "Learned potentials made this structure. NEP89 quenched the two films, and PET-MAD relaxed them, and then, with every mass set to 25 u, melted the middle of the stack at 5000 K, held it at 3200 K for 4.5 ps, cooled it to 1400 K in 9 ps and then to 100 K, and relaxed it. r²SCAN at 500 eV (PAW, Γ point, dipole correction) then relaxed it for up to 12 steps, towards 0.12 eV/Å. Atoms tagged 0 stayed where the potentials put them, and those tagged 2 moved as one body. The undoped stacks' and crystalline oxides' values were calculated beforehand in the DFT code, with the same PAW files. A threshold shift is the vacuum step of a blank, which is the same stack with a layer of HfO₂, less this stack's.", "check_against_measurements": "This method missed its check: for six elements, differences between mean shifts were 0.32 V off, where 0.25 was allowed and predicting no change gives 0.44. That supports a large change's direction, and not its size. The other quantities are unchecked. No measured shift was compared for Ga. No measured shift was compared for Tl.", "limits": "There is no silicon channel, gate metal or fixed charge, and the layer was put at the interface by hand. The potentials have no explicit long-range electrostatics. PET-MAD's energies favour large dipoles more than r²SCAN's do, so it probably exaggerates differences between layers. The slab's free faces can set its gap. The melt's height is fixed by an assumed volume for each oxide, which the added thickness mostly repeats.", "note": "This is one small glass. Its step scatters from glass to glass by 0.6 to 1.2 V, depending on the layer, so only the mean of many is a prediction. A state's shares are as the DFT code divides it among the atoms, and another division would give other shares.", "zero_of_the_shifts": "The blank only adds HfO₂ to HfO₂, which should shift nothing, yet its vacuum step lies 0.26 ± 0.05 V from that of the stack with no layer, for an unknown cause. So the zero of these shifts is unsure by about that much, and those from the blank were mostly more negative than the measured ones.", "threshold_shift_of_all_cells_V": {"mean": -0.435, "standard_error": 0.077, "cells": 125, "mean_from_the_stack_with_no_layer": -0.174}, "r2SCAN": {"vacuum_step_hafnia_less_silica_eV": -0.024, "slab_gap_eV": 4.259, "highest_filled_state_shares": {"O": 0.76, "Si": 0.01, "Hf": 0.02, "Ga": 0.02, "Tl": 0.19}, "lowest_empty_state_shares": {"O": 0.61, "Si": 0.12, "Hf": 0.16, "Ga": 0.1, "Tl": 0.01}, "threshold_shift_V": -1.342, "largest_force_left_eV_per_angstrom": 0.119, "dopants": {"Ga": {"effective_coordination_number": 4.13, "oxygen_bond_angstrom": 1.868, "share_of_its_oxygens_on_Si": 0.32, "share_of_its_oxygens_on_Hf": 0.77}, "Tl": {"effective_coordination_number": 5.33, "oxygen_bond_angstrom": 2.758, "share_of_its_oxygens_on_Si": 0.73, "share_of_its_oxygens_on_Hf": 0.36}}, "Si_O_Si_bridges": 42, "oxygens_on_one_Si": 12, "O_O_bonds": 0}, "structure_from_the_learned_potentials": {"cell_angstrom": [10.5, 10.5, 29.0], "elements": "O O O O O Si Si O Si Si Si Si O O O O O O Si O O O Si O Si Si O Si Si O O O O O O Si O O O O Si O O O O Si Si Si O O O Si Si Si O O O O O O O Si O O O Si O O Si Si O O Hf O O O Hf Hf O O O O Hf O O Hf O O Hf O Hf O O O Hf O O O O O Hf Hf O O O O O O O Hf O O O O O O O Hf Hf Hf Hf O O O O O Hf O O Hf Hf O O Hf Hf O O Hf Hf O Hf Hf O O Ga O Tl Ga Ga O Ga O O O O O O Tl Ga O Ga O", "tags": "000111011101001011000011101100111010001100010100101011000010011110001111122112112121112111222211122221122222211211121122211122222212112112111221111111111111111111", "positions_angstrom": [[0.65, 7.372, 8.807], [7.923, 1.244, 9.036], [8.606, 9.774, 6.023], [2.634, 3.322, 13.003], [2.943, 10.388, 10.981], [7.582, 6.932, 10.216], [7.054, 9.508, 6.466], [6.44, 7.752, 10.996], [8.057, 2.798, 9.4], [6.346, 4.452, 11.138], [3.577, 5.791, 7.398], [4.984, 7.945, 11.721], [9.646, 9.429, 8.331], [1.666, 3.479, 5.471], [8.997, 7.705, 10.321], [0.365, 2.667, 7.569], [0.6, 1.2, 11.459], [3.896, 7.426, 10.587], [6.63, 6.561, 7.201], [2.725, 1.775, 7.092], [2.504, 6.864, 6.799], [7.392, 6.573, 8.646], [3.604, 2.265, 13.743], [8.564, 0.343, 11.893], [6.428, 3.002, 13.943], [6.426, 0.661, 8.773], [5.42, 0.622, 10.063], [9.53, 1.619, 11.789], [10.016, 9.482, 6.762], [9.395, 3.806, 5.698], [9.238, 2.726, 10.511], [7.607, 5.497, 10.968], [5.218, 9.592, 12.055], [0.58, 0.2, 6.58], [3.234, 9.351, 19.38], [1.262, 1.297, 7.582], [8.175, 3.65, 8.011], [7.003, 2.709, 5.772], [6.677, 3.257, 10.109], [4.929, 5.063, 10.632], [0.353, 3.848, 6.422], [1.536, 0.612, 9.011], [5.041, 6.431, 7.49], [4.305, 1.483, 12.47], [3.737, 4.37, 6.652], [0.959, 9.05, 15.716], [5.783, 1.675, 6.081], [3.136, 2.977, 6.087], [9.478, 2.548, 13.093], [4.432, 2.27, 5.354], [2.8, 1.495, 14.884], [7.929, 3.869, 6.425], [3.524, 5.836, 10.35], [1.403, 0.145, 10.554], [6.676, 9.743, 8.039], [6.801, 7.912, 6.296], [5.627, 1.62, 7.716], [6.175, 0.134, 5.639], [4.643, 7.377, 13.151], [0.434, 5.36, 7.039], [0.163, 8.031, 6.346], [10.184, 8.472, 9.53], [0.594, 9.244, 10.593], [6.352, 4.018, 12.66], [2.754, 5.66, 14.123], [0.928, 6.899, 7.252], [2.892, 5.455, 8.829], [7.207, 5.324, 6.314], [4.436, 0.366, 11.334], [2.066, 4.834, 12.969], [2.402, 5.387, 11.428], [0.458, 4.843, 13.129], [1.711, 0.205, 19.437], [1.638, 0.143, 21.633], [10.382, 8.248, 23.643], [8.355, 4.282, 17.734], [5.141, 5.133, 19.512], [3.385, 1.559, 22.117], [5.148, 6.669, 18.272], [10.425, 1.325, 20.024], [6.887, 0.189, 23.588], [7.046, 6.986, 16.33], [10.383, 6.808, 22.12], [6.819, 9.302, 19.835], [5.685, 1.184, 17.754], [9.692, 3.96, 14.45], [5.134, 7.922, 21.829], [3.776, 7.302, 16.156], [0.082, 7.747, 18.209], [0.258, 3.072, 15.812], [5.135, 9.396, 23.218], [8.646, 5.394, 21.634], [3.385, 0.19, 23.589], [8.632, 7.92, 21.832], [6.835, 7.829, 18.325], [3.402, 1.264, 19.978], [10.348, 9.416, 19.27], [6.881, 8.248, 23.646], [5.134, 2.674, 21.826], [6.886, 5.438, 23.589], [5.135, 4.145, 23.217], [1.804, 5.198, 19.59], [7.851, 9.587, 17.578], [10.388, 5.439, 23.593], [3.385, 5.44, 23.591], [3.386, 8.25, 23.644], [8.646, 0.142, 21.634], [1.637, 5.392, 21.634], [10.387, 0.188, 23.591], [8.693, 5.311, 19.496], [10.456, 6.53, 20.001], [8.635, 2.671, 21.831], [3.425, 4.113, 19.251], [0.37, 0.014, 15.455], [1.682, 8.996, 17.248], [1.634, 7.921, 21.833], [8.75, 6.94, 18.241], [3.453, 7.779, 17.991], [3.383, 6.81, 22.118], [6.882, 6.809, 22.12], [1.635, 9.395, 23.219], [1.703, 6.501, 18.041], [6.858, 1.34, 19.977], [4.883, 2.982, 14.49], [5.14, 0.146, 21.633], [10.387, 2.998, 23.641], [8.635, 9.394, 23.219], [6.883, 3.0, 23.642], [1.638, 2.671, 21.829], [1.637, 4.144, 23.218], [8.502, 0.001, 19.42], [3.387, 2.999, 23.643], [3.365, 6.582, 20.022], [6.961, 2.752, 18.329], [6.884, 1.561, 22.118], [6.894, 4.007, 19.874], [1.33, 1.472, 17.801], [8.638, 4.144, 23.218], [5.072, 0.028, 19.478], [5.179, 9.156, 17.805], [7.153, 10.097, 13.275], [10.386, 1.558, 22.117], [5.136, 5.395, 21.632], [10.162, 8.054, 16.149], [3.294, 7.376, 14.443], [6.943, 1.572, 13.529], [3.443, 4.322, 16.406], [6.286, 10.256, 16.691], [8.547, 7.495, 15.267], [6.151, 10.041, 14.969], [7.332, 5.107, 16.361], [8.25, 8.606, 13.891], [6.977, 6.53, 19.98], [1.845, 8.501, 14.503], [8.923, 5.678, 15.167], [8.705, 1.648, 18.116], [7.433, 3.659, 15.053], [10.487, 4.998, 10.405], [10.354, 2.442, 18.454], [0.056, 4.088, 19.209], [1.251, 1.526, 15.865], [5.819, 4.244, 17.462]]}, "structure_after_r2SCAN": {"cell_angstrom": [10.5, 10.5, 29.0], "elements": "O O O O O Si Si O Si Si Si Si O O O O O O Si O O O Si O Si Si O Si Si O O O O O O Si O O O O Si O O O O Si Si Si O O O Si Si Si O O O O O O O Si O O O Si O O Si Si O O Hf O O O Hf Hf O O O O Hf O O Hf O O Hf O Hf O O O Hf O O O O O Hf Hf O O O O O O O Hf O O O O O O O Hf Hf Hf Hf O O O O O Hf O O Hf Hf O O Hf Hf O O Hf Hf O Hf Hf O O Ga O Tl Ga Ga O Ga O O O O O O Tl Ga O Ga O", "tags": "000111011101001011000011101100111010001100010100101011000010011110001111122112112121112111222211122221122222211211121122211122222212112112111221111111111111111111", "positions_angstrom": [[0.65, 7.372, 8.807], [7.923, 1.244, 9.036], [8.606, 9.774, 6.023], [2.921, 3.475, 13.022], [3.011, 10.316, 10.909], [7.63, 6.988, 10.184], [7.054, 9.508, 6.466], [6.511, 7.931, 10.835], [8.11, 2.794, 9.401], [6.382, 4.519, 11.125], [3.577, 5.791, 7.398], [5.052, 7.971, 11.56], [9.646, 9.429, 8.331], [1.666, 3.479, 5.471], [9.048, 7.724, 10.316], [0.365, 2.667, 7.569], [0.782, 1.257, 11.441], [3.964, 7.476, 10.42], [6.63, 6.561, 7.201], [2.725, 1.775, 7.092], [2.504, 6.864, 6.799], [7.392, 6.573, 8.646], [3.802, 2.28, 13.638], [8.807, 0.303, 11.656], [6.613, 2.95, 13.751], [6.426, 0.661, 8.773], [5.462, 0.587, 10.05], [9.695, 1.629, 11.7], [10.016, 9.482, 6.762], [9.395, 3.806, 5.698], [9.357, 2.727, 10.44], [7.612, 5.597, 10.995], [5.218, 9.58, 12.039], [0.58, 0.2, 6.58], [3.611, 9.574, 18.943], [1.262, 1.297, 7.582], [8.175, 3.65, 8.011], [7.003, 2.709, 5.772], [6.776, 3.292, 10.16], [4.983, 5.096, 10.54], [0.353, 3.848, 6.422], [1.536, 0.612, 9.011], [5.041, 6.431, 7.49], [4.351, 1.559, 12.286], [3.737, 4.37, 6.652], [1.222, 9.129, 15.275], [5.783, 1.675, 6.081], [3.136, 2.977, 6.087], [9.63, 2.483, 13.049], [4.432, 2.27, 5.354], [2.967, 1.412, 14.661], [7.929, 3.869, 6.425], [3.575, 5.876, 10.306], [1.476, 0.128, 10.544], [6.676, 9.743, 8.039], [6.801, 7.912, 6.296], [5.627, 1.62, 7.716], [6.175, 0.134, 5.639], [4.802, 7.204, 12.901], [0.434, 5.36, 7.039], [0.163, 8.031, 6.346], [10.221, 8.498, 9.531], [0.648, 9.246, 10.592], [6.339, 4.148, 12.663], [2.722, 5.811, 14.138], [0.928, 6.899, 7.252], [2.892, 5.455, 8.829], [7.207, 5.324, 6.314], [4.467, 0.342, 11.294], [2.192, 4.906, 12.967], [2.488, 5.482, 11.428], [0.591, 4.73, 13.061], [2.126, 0.424, 19.127], [2.09, 0.359, 21.26], [10.834, 8.464, 23.27], [8.741, 4.482, 17.328], [5.573, 5.349, 19.166], [3.837, 1.776, 21.743], [5.576, 6.892, 17.945], [10.832, 1.564, 19.632], [7.339, 0.406, 23.214], [7.39, 7.172, 16.025], [10.835, 7.024, 21.746], [7.287, 9.518, 19.49], [6.09, 1.403, 17.396], [9.805, 3.888, 14.401], [5.586, 8.139, 21.456], [4.233, 7.547, 15.805], [0.504, 7.923, 17.824], [0.415, 3.049, 15.812], [5.587, 9.612, 22.844], [9.098, 5.61, 21.26], [3.837, 0.406, 23.216], [9.084, 8.136, 21.458], [7.273, 8.034, 18.002], [3.856, 1.468, 19.613], [10.79, 9.6, 18.891], [7.333, 8.465, 23.272], [5.586, 2.89, 21.452], [7.338, 5.655, 23.215], [5.587, 4.362, 22.843], [2.223, 5.406, 19.231], [8.315, 9.786, 17.225], [10.84, 5.655, 23.22], [3.837, 5.657, 23.218], [3.838, 8.466, 23.27], [9.098, 0.359, 21.26], [2.089, 5.609, 21.26], [10.839, 0.404, 23.218], [9.129, 5.495, 19.119], [10.909, 6.734, 19.619], [9.087, 2.888, 21.458], [3.858, 4.321, 18.93], [0.51, 0.056, 15.067], [1.996, 9.105, 16.759], [2.086, 8.137, 21.459], [9.174, 7.119, 17.877], [3.874, 7.977, 17.631], [3.835, 7.027, 21.745], [7.334, 7.026, 21.746], [2.087, 9.612, 22.845], [2.138, 6.686, 17.666], [7.288, 1.556, 19.6], [5.134, 2.794, 14.435], [5.592, 0.363, 21.259], [10.839, 3.215, 23.267], [9.087, 9.61, 22.845], [7.335, 3.216, 23.269], [2.09, 2.887, 21.456], [2.089, 4.361, 22.845], [8.976, 0.218, 19.068], [3.839, 3.215, 23.269], [3.784, 6.796, 19.649], [7.381, 2.934, 17.966], [7.336, 1.778, 21.744], [7.343, 4.213, 19.498], [1.75, 1.571, 17.464], [9.09, 4.361, 22.844], [5.504, 0.244, 19.122], [5.625, 9.364, 17.483], [7.351, 10.097, 12.941], [10.838, 1.774, 21.743], [5.588, 5.612, 21.258], [10.5, 8.051, 15.706], [3.5, 7.454, 14.208], [7.06, 1.637, 12.99], [3.742, 4.265, 16.253], [6.748, 10.458, 16.407], [8.85, 7.555, 14.894], [6.566, 10.238, 14.693], [7.561, 5.282, 16.054], [8.436, 8.571, 13.476], [7.421, 6.726, 19.618], [2.135, 8.664, 14.043], [9.013, 5.695, 14.743], [9.109, 1.848, 17.742], [7.662, 3.522, 14.88], [10.517, 5.07, 10.524], [10.771, 2.678, 17.941], [0.486, 4.293, 18.788], [1.444, 1.487, 15.616], [6.166, 4.451, 17.131]]}, "run_times": ["melt and quench of 2 cells with the learned potential PET-MAD, 64 runs (162 atoms): 3,101 to 7,456 s each on 4 vCPUs (AMD EPYC, Intel Xeon).", "r²SCAN relaxation, 126 runs (162 atoms): 112 to 1,014 s each on 16 vCPUs (AMD EPYC, Intel Xeon).", "HSE06 single point, 4 runs (162 atoms): 435 to 557 s each on 16 vCPUs (AMD EPYC)."]}